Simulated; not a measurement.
{"formula": "Cu2ZnGeSe4", "space_group": "I-42m", "property": "relaxed structure and ground state", "method": {"name": "r²SCAN+D4", "program": "dft", "in_general": "The crystal is relaxed with density functional theory in a plane-wave PAW code, using r²SCAN+D4, with spin. That is r²SCAN, a meta-GGA functional, with the D4 correction for dispersion forces. DFT starts from a learned potential's guess (PET-MAD or PET-OMat) where that lies near the starting structure, and from the starting structure too where the guess goes far. A few collinear magnetic orders are tried wherever a moment survives, and the relaxation keeps the starting symmetry unless such an order lowers it. All this is at 0 K, for perfectly ordered crystals, without zero-point energy, spin–orbit coupling or a Hubbard U. D4 adds an attraction between pairs of atoms, whose strength goes by their elements, their numbers of neighbours and their estimated charges, and a term for triples. For many elements the pairs' strength can change abruptly with the number of neighbours, which put steps of up to 40 meV per atom in the energies of their measured crystals as we scaled the cells. Such steps turned up with Be, Na, Mg, K, Ca, Cr, Mn, Fe, Co, Ni, Rb, Sr, Tc, Ru, Pd, In, Sn, Cs, Ba, Eu, Re, Os, Tl and Pb, though seldom with some of them. Smaller ones, of up to about 7 meV per atom, also turned up with some of the other elements, most often Mo and W."}, "structure": {"cell": {"a": 5.553, "c": 11.153}, "sites": [["Cu", "4d", 0, 0.5, 0.25], ["Zn", "2a", 0, 0, 0], ["Ge", "2b", 0, 0, 0.5], ["Se", "8i", 0.2452, 0.2452, 0.3708]], "relaxed_in": "r²SCAN+D4", "starting_structure": "a calculated one from the Materials Project", "before_relaxation": {"space_group": "I-42m", "cell": {"a": 5.653, "c": 11.291}, "sites": [["Cu", "4d", 0, 0.5, 0.25], ["Zn", "2a", 0, 0, 0], ["Ge", "2b", 0, 0, 0.5], ["Se", "8i", 0.2456, 0.2456, 0.3699]]}}, "values": {"volume_Å3_per_atom": 21.49, "density_g_per_cm3": 5.61, "formation_energy_eV_per_atom": -0.424, "band_gap_eV": 0.13, "least_direct_gap_eV": 0.13, "magnetic_order": "none"}, "notes_on_the_results": {"notes": ["Relaxed Cu₂ZnGeSe₄: space group I-42m, 8 atoms in the primitive cell, 21.49 Å³ per atom, 5.61 g/cm³", "Neighbours: Cu has 4 Se at 2.38 Å [CuSe₄ tetrahedron]. Zn has 4 Se at 2.47 Å [ZnSe₄ tetrahedron]. Ge has 4 Se at 2.40 Å [GeSe₄ tetrahedron]. Se has 2 Cu at 2.38 Å, 1 Ge at 2.40 Å and 1 Zn at 2.47 Å. The shortest Cu–Cu distance is 3.93 Å, Zn–Ge 3.93 Å, Cu–Zn 3.93 Å and Cu–Ge 3.93 Å.", "Formation energy: −0.424 eV per atom, from fcc Cu (space group Fm-3m), hcp Zn (space group P6_3/mmc), Ge (space group Fd-3m) and trigonal Se (space group P3_121).", "Magnetism: no moments survive from a start with parallel spins.", "Band gap (r²SCAN+D4): 0.13 eV, direct, at Γ."]}, "run_times": {"this_calculation": ["r²SCAN+D4 single point, 5 runs (8 atoms): from 9 s (75 k-points, light settings) to 17 s (75 k-points, spin-polarised) on 4 vCPUs, summing to 62 s.", "r²SCAN+D4 relaxation (8 atoms, 245 k-points, 5 steps): 28 s on 4 vCPUs (AMD EPYC).", "r²SCAN+D4 single point with band energies, 3 runs (8 atoms, 147 k-points): from 8 s (bands at 3 k-points) to 17 s (bands at 90 k-points) on 4 vCPUs (AMD EPYC), summing to 35 s.", "Together these used 8.3 vCPU-minutes."]}}